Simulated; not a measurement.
{"formula": "InVO4", "space_group": "Cmcm", "property": "point defect", "of": {"defect": "V on In's site"}, "method": {"name": "HSE06 supercell at one k-point, with the atoms held where r²SCAN left them after a search in PBEsol, and corrected for its size", "program": "VASP 6.6.1, with our DFT code for the band gap and the permittivities, and pydefect 0.10.1 for the correction", "known_error": "This sort of defect wasn't checked systematically, but donors' levels deeper than 0.1 eV were 0.3 eV from measured ones on average, and anion vacancies' 0.5 eV."}, "notes": ["Charges from +2 to −4 were calculated, in a supercell of 72 atoms whose images lie 9.6 Å apart. There, at one mean-value k-point, away from Γ, VASP relaxed 34 defect structures with PBEsol, and then, with r²SCAN, the best at each charge that the defect held. A relaxation stops, often at its first step in the second functional, once it is predicted to gain under 4 meV more in the first or 8 meV in the second, and that gain is counted. One that runs out of steps may have up to 50 meV left. The size correction (after Kumagai and Oba) uses a static permittivity of 7.9 to 10.8 by axis.", "Where V has a partly filled d or f shell, its levels are less sure, since its structures and spins are r²SCAN's, and a hybrid too can misplace such a shell.", "Only the nearest neighbours are listed, so longer bonds may be left out.", "In such a compound of V, HSE06's gap may be too wide as well as too narrow, and the levels' depths err with it.", "The remaining notes are on the crystal's structure and ground state.", "In our tests on thirteen oxides of pentavalent V, the gap in r²SCAN was from 13% narrower than the measured one to 30% wider, and more often wider."], "caution": "Some of these results are doubtful; see the notes after them.", "structure": {"cell": {"a": 5.745, "b": 8.523, "c": 6.645}, "sites": [["In", "4a", 0, 0, 0], ["V", "4c", 0, 0.3599, 0.25], ["O", "8f", 0, 0.248, 0.0458], ["O", "8g", 0.2431, 0.9752, 0.25]], "relaxed_in": "r²SCAN", "starting_structure": "a measured one from the Crystallography Open Database"}, "values": {"host_band_gap_eV": 4.71, "stable_charges": [2, 1, 0, -1], "transition_levels": [{"charges": "+2/+1", "above_valence_band_eV": 0.72, "below_conduction_band_eV": 3.99}, {"charges": "+1/0", "above_valence_band_eV": 2.25, "below_conduction_band_eV": 2.46}, {"charges": "0/-1", "above_valence_band_eV": 4.02, "below_conduction_band_eV": 0.69}]}, "ground_state": {"method": "r²SCAN", "program": "our DFT code", "energy_above_hull_meV_per_atom": 0, "magnetic_order": "none"}, "notes_on_the_results": {"notes": ["VASP then ran HSE06 on four of the defect's structures and on the perfect cell, with the atoms held. Those are the states that were stable in r²SCAN or might become so, and the hybrid hasn't tested any other charge. The valence-band top is the perfect cell's highest level, moved by r²SCAN's step from its k-point to the true top, and the gap of 4.7 eV is HSE06's by our DFT code.", "As the Fermi level rises through the gap, the defect's charge goes from +2 to +1, then 0, then −1. (+2/+1) lies 0.72 eV above the valence-band top and 3.99 eV below the conduction-band bottom. (+1/0) lies 2.25 eV above the valence-band top and 2.46 eV below the conduction-band bottom. (0/−1) lies 4.02 eV above the valence-band top and 0.69 eV below the conduction-band bottom.", "Counting from the valence-band top, the study from r²SCAN's energies, in the same gap, has (+2/+1) at 1.29 eV; (+1/0) at 2.53 eV; (0/−1) at 3.79 eV.", "At a charge of +2, it has 6 O at 1.84 to 1.94 Å, where In had 6 O at 2.14 to 2.18 Å. At a charge of +1, with one unpaired electron and 87% of the atoms' spin on one V, it has 6 O at 1.86 to 2.00 Å, where In had 6 O at 2.14 to 2.18 Å. At a charge of 0, with two unpaired electrons and 85% of the atoms' spin on one V, it has 6 O at 1.94 to 2.05 Å, where In had 6 O at 2.14 to 2.18 Å. At a charge of −1, with three unpaired electrons and 70% of the atoms' spin on one V, it has 6 O at 1.99 to 2.11 Å, where In had 6 O at 2.14 to 2.18 Å.", "At a charge of 0, HSE06 leaves a force of 0.8 eV/Å, net of any in the perfect cell, on an atom, so that state might gain up to some tenths of an eV by relaxing."]}, "run_times": {"this_property": ["Our DFT code, r²SCAN single point (12 atoms, 60 k-points): 9 s on 4 vCPUs (Intel Xeon Platinum 8375C).", "Our DFT code, HSE06 single point with band energies (12 atoms, 45 k-points, bands at 1 k-point): 47 s on 16 vCPUs (Intel Xeon).", "Our DFT code, r²SCAN single point with band energies (12 atoms, 180 k-points, bands at 4 k-points): 18 s on 4 vCPUs (Intel Xeon).", "Our DFT code, r²SCAN DFPT Γ-point phonons, permittivity and Born charges with their ground state (12 atoms, 60 k-points, further k-points of its own for the field's response): 28 s on 16 vCPUs (AMD EPYC).", "pydefect, finite-size charge corrections, 34 runs: 2 to 3 s each on 4 vCPUs, summing to 86 s.", "Its runs, timed or not, include those on the perfect crystal, and the semilocal search for the defect's structures."]}}